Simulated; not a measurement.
{"formula": "Ca2MnVO7", "space_group": "Cm", "property": "altermagnetism and spin splitting", "method": {"name": "r²SCAN+U (U = 1.7 eV on Mn and 1 eV on V)", "program": "dft", "known_error": "Its classing of a given order agreed with a second analysis for all 137 antiferromagnets in our tests, so it is as sure as the calculated order and structure."}, "notes": ["The remaining notes are on the crystal's structure and ground state.", "In our tests on oxides, the gap in r²SCAN with a U missed measured ones by 0.5 eV on average, and was about as often too wide as too narrow.", "r²SCAN+U can choose the wrong magnetic order, or give one to a crystal that really has none."], "structure": {"cell": {"a": 7.17, "b": 9.272, "c": 4.909, "beta": 101.78}, "sites": [["Ca", "4b", 0, 0.1949, 0], ["Mn", "2a", 0.2696, 0, 0.5907], ["V", "2a", 0.7195, 0, 0.4127], ["O", "2a", 0.1206, 0, 0.2827], ["O", "2a", 0.4958, 0, 0.5069], ["O", "2a", 0.8861, 0, 0.712], ["O", "4b", 0.2386, 0.3502, 0.2216], ["O", "4b", 0.2611, 0.1503, 0.7746]], "relaxed_in": "r²SCAN+U (U = 1.7 eV on Mn and 1 eV on V)", "starting_structure": "a calculated one from the Open Quantum Materials Database"}, "values": {"is_altermagnet": false, "largest_spin_moment_within_a_sphere_μB": 1.5}, "ground_state": {"method": "r²SCAN+U", "program": "dft", "energy_above_hull_meV_per_atom": 98, "magnetic_order": "antiferromagnetic"}, "notes_on_the_results": {"notes": ["In the calculated order, spins are opposed in all of the Mn–Mn pairs at 4.91 Å and in all at 5.86 Å. The real crystal's pattern can be another.", "It isn't an altermagnet, since a translation takes one spin's atoms to the other's, which makes the two spins' bands the same at every k-point. None of the orders that were searched is one."]}}